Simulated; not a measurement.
{"formula": "Cu3CrS4", "space_group": "I-42m", "property": "magnetic ground state among collinear orders", "method": {"name": "r²SCAN", "program": "dft", "known_error": "On metals of V to Ni other than oxides and halides in our tests, it told rightly whether a magnet has a net moment or is an antiferromagnet in 82 of 96, made strong magnets' net moments 14% too large on average, and gave moments to 13 of 22 that have no magnetic order. Its competing phases and elements may have used any of our builds. Put on one zero, their energies agreed within 0.13 meV per atom in nine of ten, but about one magnetic run in fifty ended in another state."}, "notes": ["The moments are spins alone, and a site's is that within a sphere whose radius is about 0.4 of its atom's shortest bond.", "A label such as Cu1 counts that element's sites, in the structure's order.", "The polarisation is averaged over about 0.1 eV.", "In our tests r²SCAN made most magnetic metals' net moments too large, a few by over half. A weak moment can be several times too large, and even a large one may not be real.", "Without a U, r²SCAN can turn an insulating sulfide or selenide with moments into a metal, as r²SCAN did GaV₄S₈ in our tests, though most such metals had no gap in HSE06 either."], "caution": "Some of these results are doubtful; see the notes after them.", "structure": {"cell": {"a": 5.22, "c": 10.332}, "sites": [["Cu", "2a", 0, 0, 0], ["Cu", "4d", 0, 0.5, 0.25], ["Cr", "2b", 0, 0, 0.5], ["S", "8i", 0.2432, 0.2432, 0.3773]], "relaxed_in": "r²SCAN", "starting_structure": "a calculated one from the Alexandria database"}, "values": {"magnetic_order": "ferromagnetic", "kind_of_order_is_decided_in_this_method": true, "net_moment_μB_per_formula_unit": 1.0, "magnetisation_T": 0.083, "site_moments_μB": {"Cu1": -0.18, "Cu2": -0.19, "Cr": 1.87, "S": -0.11}, "spin_polarisation_at_fermi_level_percent": 93, "whole_band_gap_of_the_insulating_spin_eV": 1.42, "list_of_orders": [{"order": "parallel spins", "energy_meV_per_magnetic_atom": 0}, {"order": "spins opposed in none of the Cr–Cr pairs at 5.22 Å and half at 6.35 Å", "energy_meV_per_magnetic_atom": 18.9}, {"order": "spins opposed in none of the Cr–Cr pairs at 5.22 Å and all at 6.35 Å", "energy_meV_per_magnetic_atom": 34}, {"order": "spins opposed in half of the Cr–Cr pairs at 5.22 Å and half at 6.35 Å", "energy_meV_per_magnetic_atom": 67}, {"order": "spins opposed in all of the Cr–Cr pairs at 5.22 Å and half at 6.35 Å", "energy_meV_per_magnetic_atom": 94}]}, "ground_state": {"method": "r²SCAN", "program": "dft", "energy_above_hull_meV_per_atom": 55}, "notes_on_the_results": {"notes": ["By their coarse meshes of k-points, the list's energies can be several meV off.", "Another structure of this formula, one built by analogy with a form of Cu₃VS₄, in space group P-43m, lies 9 meV per atom below the crystal.", "This is the lowest state found from 11 collinear starts. The list's distances and energies, per Cr, are from rougher runs with fewer k-points, on the structure relaxed from parallel spins. With the full k-points, and relaxed only where that promised a gain, the best other state of short period (spins opposed in none of the pairs at 5.22 Å and all at 6.35 Å) lies 35 meV per Cr higher. An order that turns over less often, as with two layers up and two down, or unevenly, as with one spin in four, lies closer to parallel spins, at +19.5 meV per Cr with the full k-points, but isn't counted as the best other state. The list leaves out the state without moments, which lies at +588.", "It is a half-metal, with its gap in the minority spin. The polarisation's average reaches an edge of that gap, so the polarisation isn't a half-metal's 100% in the other spin, and the crystal may only be near one."]}}